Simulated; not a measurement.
{"formula": "Au12Zn6Ge", "space_group": "R-3", "property": "plasma frequency and Fermi velocity", "method": {"name": "r²SCAN", "program": "The DFT code and BoltzTraP2 26.3.1", "known_error": "In our tests on 28 metals, its plasma frequencies missed the measured ones by 13% in the median and were mostly too high, most of all in the magnets Fe and FeSn, at 1.7 and 2.6 times the measured."}, "notes": ["BoltzTraP2 interpolated the bands from 2754 irreducible k-points. The sums over the Fermi surface are at 300 K, without spin–orbit coupling. The plasma frequency is Drude's, unscreened. All electrons are taken to have one mean free path λ, which isn't calculated. Correlations that make electrons heavier are left out."], "values": {"plasma_frequency_eV": 5.53, "rms_fermi_velocity_1e5_m_per_s": 8.55, "resistivity_times_mean_free_path_1e-16_ohm_m2": 14.5, "lowest_plasma_frequency_eV": 5.14, "highest_plasma_frequency_eV": 6.23, "resistivity_times_mean_free_path_along_best_axis_1e-16_ohm_m2": 12.0, "resistivity_times_mean_free_path_along_worst_axis_1e-16_ohm_m2": 16.2}, "structure": {"cell": {"a": 12.422, "c": 7.049}, "sites": [["Au", "18f", 0.0049, 0.1401, 0.3399], ["Au", "18f", 0.0609, 0.506, 0.6737], ["Zn", "18f", 0.0267, 0.7486, 0.3272], ["Ge", "3a", 0, 0, 0]], "relaxed_in": "r²SCAN", "starting_structure": "a calculated one from the Alexandria database"}, "ground_state": {"method": "r²SCAN", "program": "dft", "energy_above_hull_meV_per_atom": 61, "magnetic_order": "none"}, "notes_on_the_results": {"notes": ["The plasma frequency is 5.14 eV in the ab plane and 6.23 along c, with a root mean square of 5.53. On their own k-mesh, these sums have 0.26 states per eV and atom at the Fermi level.", "The resistivity times λ is 16.2 × 10⁻¹⁶ Ω m² in the ab plane and 12.0 along c, with a harmonic mean of 14.5."]}, "run_times": {"this_property": ["r²SCAN single point with band energies, 13 runs (19 atoms, 175 k-points): from 17 s (bands at 50 k-points) to 2.1 min (bands at 320 k-points) on 16 vCPUs, summing to 17 min.", "BoltzTraP2, band interpolation and Boltzmann transport, 5 runs (19 atoms, 6 bands): from 7 s (50 irreducible k-points) to 41 s (2,754 irreducible k-points) on 4 vCPUs (AMD EPYC), summing to 72 s.", "Together these used 4.7 vCPU-hours."]}}